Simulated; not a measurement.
{"formula": "MnGaSe3", "space_group": "C2/m", "property": "one free layer's structure and bands, and the energy to peel it off the crystal", "method": {"name": "r²SCAN+rVV10, with HSE06 for the gap that is marked so", "program": "dft", "known_error": "Layers with moments or a Hubbard U are all but untested against measurement, and in our tests of r²SCAN+rVV10 on others its exfoliation energies lay within the wide scatter of measurements for three crystals and 35% under the one measurement for a fourth, the gaps of 11 monolayers were on average a fifth narrower than tunnelling spectra give on a substrate (which itself narrows them), and the ionisation energies of three dichalcogenides were within 0.15 eV of the usual values on a substrate, so that with the narrow gaps their affinities came out 0.4 to 0.6 eV too large, while wide-gap BN's ionisation energy was 1.5 eV too small. Those tests were all without HSE06."}, "notes": ["Here k is in the reciprocal vectors of the layer's cell.", "The layer's values leave out spin–orbit coupling.", "The free layer keeps the order of spins that it has within the crystal, and no other was tried.", "The shortest contact between the crystal's layers is Se–Se.", "The layer was relaxed with about 14 Å of vacuum between its images, keeping its symmetry, and wasn't tested for distortions or unstable vibrations. Its cell is converged to about 0.3% by its stress, with any steps made between relaxations in fixed cells.", "The space group and the ground state are the bulk crystal's, as are the sizes of the errors in the later notes, though their warnings about the method hold for the layer too.", "The remaining notes are on the crystal's structure and ground state.", "r²SCAN+rVV10 can choose the wrong magnetic order, or give one to a crystal that really has none."], "caution": "Some of these results are doubtful; see the notes after them.", "structure": {"free_layer": {"layer_group_in_its_standard_setting": "c2/m11", "cell": {"a": 3.661, "b": 6.738, "gamma": 105.76}, "columns": ["element", "x", "y", "height_Å", "moment_within_its_sphere_μB"], "atoms": [["Mn", 0.1551, 0.3102, -0.864, 3.79], ["Mn", 0.8449, 0.6898, 0.864, -3.79], ["Ga", 0.4546, 0.9092, -3.059, 0.01], ["Ga", 0.5454, 0.0908, 3.059, -0.01], ["Se", 0.8941, 0.7881, -4.252, 0.02], ["Se", 0.6363, 0.2726, -2.541, -0.11], ["Se", 0.3595, 0.7191, -0.808, 0.1], ["Se", 0.6404, 0.2809, 0.808, -0.1], ["Se", 0.3637, 0.7274, 2.541, 0.11], ["Se", 0.1059, 0.2119, 4.252, -0.02]], "relaxed_in": "r²SCAN+rVV10"}, "bulk_crystal": {"cell": {"a": 13.051, "b": 3.671, "c": 10.048, "beta": 95.28}, "sites": [["Mn", "4i", 0.1491, 0, 0.4129], ["Ga", "4i", 0.4334, 0, 0.1969], ["Se", "4i", 0.1391, 0, 0.9196], ["Se", "4i", 0.3533, 0, 0.4199], ["Se", "4i", 0.382, 0, 0.7547]], "relaxed_in": "r²SCAN+rVV10", "starting_structure": "a calculated one from the Alexandria database"}}, "values": {"exfoliation_energy_meV_per_Å2": 20.1, "exfoliation_energy_meV_per_atom": 48, "layer_band_gap_eV": 0.65, "layer_gap_is_direct": null, "layer_least_direct_gap_eV": 0.7, "layer_least_direct_gap_at": "k = (0.5, 0)", "layer_band_gap_hse06_eV": 0.94, "layer_ionisation_energy_eV": 6.49, "layer_electron_affinity_eV": 5.85, "layer_magnetic_order": "antiferromagnetic", "layer_thickness_between_outermost_nuclei_Å": 8.5, "layer_strain_when_freed_percent": {"least": -0.6, "greatest": -0.3}, "layer_spacing_in_the_crystal_Å": 10.01, "shortest_contact_between_layers_Å": 3.67}, "ground_state": {"method": "r²SCAN+rVV10", "program": "dft", "energy_above_hull_meV_per_atom": 90, "magnetic_order": "antiferromagnetic"}, "notes_on_the_results": {"notes": ["The layer's gap comes out indirect, with its valence top at k = (0.5, 0) and its conduction bottom at a point near k = (0.27, −0.13), but by under 0.1 eV, too little for the method to settle.", "In HSE06, by the DFT code, at the same positions and without spin–orbit coupling, the layer's gap is 0.94 eV. The crystal's gap in HSE06 is 0.47 eV.", "The remaining notes are on the crystal's structure and ground state.", "Another structure of this formula, one built by analogy with a form of GaCrSe₃, in space group Pnma, lies 56 meV per atom below the crystal.", "Calculated moments can open a gap as narrow as this crystal's in one that is really a metal, as r²SCAN's do in TaSe₂, though a real gap may also be wider."]}, "run_times": {"this_property": ["r²SCAN+rVV10 single point, 8 runs (spin-polarised): from 11 s (10 atoms, 45 k-points, cell with vacuum) to 68 s (20 atoms, 90 k-points) on 16 vCPUs, summing to 5.7 min.", "r²SCAN+rVV10 relaxation in a fixed cell, 4 runs (10 atoms, 45 k-points, spin-polarised, cell with vacuum): from 25 s to 42 s (both of those: 5 steps) on 16 vCPUs, summing to 2.4 min.", "r²SCAN+rVV10 single point with band energies, 2 runs (10 atoms, 45 k-points, spin-polarised, cell with vacuum): 30 s (bands at 107 k-points) and 86 s (bands at 70 k-points) on 16 vCPUs.", "HSE06 single point with band energies, 6 runs (20 k-points, spin-polarised): from 38 s (10 atoms, bands at 6 k-points, cell with vacuum) to 84 s (20 atoms, bands at 6 k-points) on 32 vCPUs, summing to 6.6 min.", "PBEsol+U single point, 4 runs (12 k-points, spin-polarised): from 14 s (10 atoms, cell with vacuum) to 16 s (20 atoms) on 4 vCPUs (Intel Xeon), summing to 60 s.", "PBEsol+U search for the lowest filling of the orbitals, 2 runs (12 k-points, spin-polarised, light settings): 23 s (10 atoms, cell with vacuum) and 98 s (20 atoms) on 4 vCPUs (Intel Xeon).", "Together these used 6.4 vCPU-hours."]}}